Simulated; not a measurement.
{"formula": "CoAl", "space_group": "Pm-3m", "property": "relaxed structure and ground state", "method": {"name": "vdW-DF2", "program": "VASP 6.6.1", "in_general": "The crystal is relaxed with density functional theory in VASP, a plane-wave PAW code, using vdW-DF2, a nonlocal van der Waals functional, with spin. DFT starts from a learned potential's guess (PET-MAD or PET-OMat) where that lies near the starting structure, and from the starting structure too where the guess goes far. A few collinear magnetic orders are tried wherever a moment survives, and the relaxation keeps the starting symmetry unless such an order lowers it. All this is at 0 K, for perfectly ordered crystals, without zero-point energy, spin–orbit coupling or a Hubbard U. VASP gives the energies, forces and stresses, and our own optimiser moves the atoms and the cell, with the stress corrected for the finite cutoff."}, "values": {"volume_Å3_per_atom": 12.09, "density_g_per_cm3": 5.9, "formation_energy_eV_per_atom": -0.595, "band_gap_eV": 0.0, "magnetic_order": "none"}, "structure": {"cell": {"a": 2.891}, "sites": [["Co", "1a", 0, 0, 0], ["Al", "1b", 0.5, 0.5, 0.5]], "relaxed_in": "vdW-DF2", "starting_structure": "a calculated one from the Open Quantum Materials Database", "before_relaxation": {"space_group": "Pm-3m", "cell": {"a": 2.82}, "sites": [["Co", "1a", 0, 0, 0], ["Al", "1b", 0.5, 0.5, 0.5]]}}, "notes_on_the_results": {"notes": ["Relaxed CoAl: space group Pm-3m, 2 atoms in the primitive cell, 12.09 Å³ per atom, 5.90 g/cm³", "Neighbours: Co has 8 Al at 2.50 Å and 6 Co at 2.89 Å. Al has 8 Co at 2.50 Å and 6 Al at 2.89 Å.", "Formation energy: −0.595 eV per atom, from ferromagnetic hcp Co (space group P6_3/mmc) and fcc Al (space group Fm-3m).", "Magnetism: no moments. No lower state came from starting with parallel or opposed spins. The first, coarse run had moments, which died in the relaxation.", "Band gap (vdW-DF2): none, so it is a metal. The density of states at the Fermi level, averaged over about 0.1 eV, is 0.43 per eV per atom."]}, "run_times": {"this_calculation": ["VASP, vdW-DF2 single point, 9 runs (light settings): from 7 s (2 atoms, 2,048 k-points) to 46 s (4 atoms, 1,024 k-points, spin-polarised) on 16 vCPUs, summing to 3.1 min.", "The learned potential PET-OMat, finite-difference Hessian to precondition DFT's relaxation, 3 runs (2 atoms): 8 to 10 s each on 4 vCPUs (AMD EPYC), summing to 27 s.", "VASP, vdW-DF2 relaxation, 3 runs (2 atoms, 3 steps): from 44 s to 53 s (both of those: 2,048 k-points, spin-polarised) on 16 vCPUs, summing to 2.4 min.", "VASP, vdW-DF2 single point with band energies (2 atoms, 2,048 k-points, bands at 176 k-points): 16 s on 16 vCPUs (AMD EPYC).", "Together these used 94 vCPU-minutes."]}}